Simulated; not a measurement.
{"series": "Ions by the loss of Cl from TaCl2Brₙ, in the gas", "what_changes": "the number of Br ligands, n", "about": "These values are gathered from the members' own records, and the series may have further members that aren't given here. A pair of members is compared in the methods that have both. The methods disagree on it if two put it in opposite orders, each by more than any stated margin, and it's otherwise too close to tell if one is within that margin. Signs are counted likewise. A percentage is null where the mean size is within the margin. Agreement between methods doesn't show that they're right.", "quantities": [{"quantity": "the threshold at 0 K of dissociative attachment, with the electron on what is lost, in eV", "methods_and_checks": ["A threshold is the least energy that an electron has to bring for the parts at rest, with no barrier or resonance calculated, and a negative one means that the step gives out energy. Single points in PySCF, in a triple-zeta basis with diffuse functions (quadruple zeta for CCSD(T)), on ωB97X-D3(BJ) structures, with a shared spin–orbit shift and, unless the value is vertical, zero-point energy. A member may never have been made. Each ion has the lowest form that any start reached. Other isomers weren't searched for, and may lie lower. Thresholds of attachment aren't checked against measurements."], "members": [{"member": "e⁻ + TaCl2 → TaCl + Cl⁻", "note": "The methods disagree on the spin of TaCl2: the doublet is lower in ωB97M-V, by up to 0.03 eV. The relaxed TaCl2 is taken as the quartet in every method. The methods disagree on the spin of TaCl: the quintet is lower in PBE0-D3(BJ) and r²SCAN-D4, by up to 0.22 eV. The relaxed TaCl is taken as the triplet in every method. Its own record has more doubts.", "ωB97M-V": 1.33, "PBE0-D3(BJ)": 1.76, "r²SCAN-D4": 1.88, "B2GP-PLYP-D3(BJ)": 1.64, "CCSD(T)": 1.48}, {"member": "e⁻ + TaCl2Br → TaClBr + Cl⁻", "note": "The methods disagree on the spin of TaCl2Br: the singlet is lower in ωB97M-V, by up to 0.04 eV. The relaxed TaCl2Br is taken as the triplet in every method. The methods disagree on the spin of TaClBr: the doublet is lower in ωB97M-V, by up to 0.02 eV. The relaxed TaClBr is taken as the quartet in every method.", "ωB97M-V": 1.21, "PBE0-D3(BJ)": 1.2, "r²SCAN-D4": 1.24, "B2GP-PLYP-D3(BJ)": 1.25, "CCSD(T)": 1.14}, {"member": "e⁻ + TaCl2Br2 → TaClBr2 + Cl⁻", "note": "The methods disagree on the spin of TaClBr2: the singlet is lower in ωB97M-V, by up to 0.02 eV. The relaxed TaClBr2 is taken as the triplet in every method.", "ωB97M-V": 0.86, "PBE0-D3(BJ)": 0.94, "r²SCAN-D4": 0.98, "B2GP-PLYP-D3(BJ)": 1.04, "CCSD(T)": 0.89}, {"member": "e⁻ + TaCl2Br3 → TaClBr3 + Cl⁻", "ωB97M-V": -0.16, "PBE0-D3(BJ)": 0.04, "r²SCAN-D4": 0.12, "B2GP-PLYP-D3(BJ)": 0.16, "CCSD(T)": -0.01}], "agreement": {"margin": 0.05, "all methods": {"on_each_member's_sign": {"agree": 3, "disagree": 1}, "on_each_pair's_order": {"agree": 6, "disagree": 0}}, "PBE0-D3(BJ) against ωB97M-V": {"on_each_member's_sign": {"agree": 3, "disagree": 0, "too_close_to_tell": 1}, "on_each_pair's_order": {"agree": 6, "disagree": 0}, "mean_difference": 0.175, "mean_absolute_difference_as_percent_of_the_mean_size": 20.2, "mean_absolute_difference_in_changes_between_members_as_percent_of_their_mean_size": 29.9}, "r²SCAN-D4 against ωB97M-V": {"on_each_member's_sign": {"agree": 3, "disagree": 1}, "on_each_pair's_order": {"agree": 6, "disagree": 0}, "mean_difference": 0.245, "mean_absolute_difference_as_percent_of_the_mean_size": 27.5, "mean_absolute_difference_in_changes_between_members_as_percent_of_their_mean_size": 35.7}, "B2GP-PLYP-D3(BJ) against ωB97M-V": {"on_each_member's_sign": {"agree": 3, "disagree": 1}, "on_each_pair's_order": {"agree": 6, "disagree": 0}, "mean_difference": 0.212, "mean_absolute_difference_as_percent_of_the_mean_size": 23.9, "mean_absolute_difference_in_changes_between_members_as_percent_of_their_mean_size": 20.1}, "CCSD(T) against ωB97M-V": {"on_each_member's_sign": {"agree": 3, "disagree": 0, "too_close_to_tell": 1}, "on_each_pair's_order": {"agree": 6, "disagree": 0}, "mean_difference": 0.065, "mean_absolute_difference_as_percent_of_the_mean_size": 11.2, "mean_absolute_difference_in_changes_between_members_as_percent_of_their_mean_size": 16.2}}}, {"quantity": "the threshold at 0 K of dissociative ionisation, in eV", "methods_and_checks": ["A threshold is the least energy that an electron has to bring for the parts at rest, with no barrier or resonance calculated, and a negative one means that the step gives out energy. Single points in PySCF, in a triple-zeta basis with diffuse functions (quadruple zeta for CCSD(T)), on ωB97X-D3(BJ) structures, with a shared spin–orbit shift and, unless the value is vertical, zero-point energy. A member may never have been made. Each ion has the lowest form that any start reached. Other isomers weren't searched for, and may lie lower. The check that follows covers only the members that are marked as within it. On 16 measured thresholds of dissociative ionisation (of halomethanes, three hydrides and three carbonyls), ωB97M-V is off by a mean of 0.25 eV (2.1%), which passes the limit of 3% that was set beforehand, as do its trends."], "members": [{"member": "e⁻ + TaCl2 → TaCl⁺ + Cl + 2 e⁻", "note": "The methods disagree on the spin of TaCl2: the doublet is lower in ωB97M-V, by up to 0.03 eV. The relaxed TaCl2 is taken as the quartet in every method.", "ωB97M-V": 12.53, "PBE0-D3(BJ)": 12.54, "r²SCAN-D4": 12.61, "B2GP-PLYP-D3(BJ)": 12.57, "CCSD(T)": 12.56}, {"member": "e⁻ + TaCl2Br → TaClBr⁺ + Cl + 2 e⁻", "note": "The methods disagree on the spin of TaCl2Br: the singlet is lower in ωB97M-V, by up to 0.04 eV. The relaxed TaCl2Br is taken as the triplet in every method.", "ωB97M-V": 12.45, "PBE0-D3(BJ)": 12.39, "r²SCAN-D4": 12.41, "B2GP-PLYP-D3(BJ)": 12.36, "CCSD(T)": 12.4}, {"member": "e⁻ + TaCl2Br2 → TaClBr2⁺ + Cl + 2 e⁻", "ωB97M-V": 11.85, "PBE0-D3(BJ)": 11.78, "r²SCAN-D4": 11.77, "B2GP-PLYP-D3(BJ)": 11.74, "CCSD(T)": 11.71}, {"member": "e⁻ + TaCl2Br3 → TaClBr3⁺ + Cl + 2 e⁻", "ωB97M-V": 10.53, "PBE0-D3(BJ)": 10.5, "r²SCAN-D4": 10.52, "B2GP-PLYP-D3(BJ)": 10.45, "CCSD(T)": 10.45}], "agreement": {"margin": 0.05, "all methods": {"on_each_member's_sign": {"agree": 4, "disagree": 0}, "on_each_pair's_order": {"agree": 6, "disagree": 0}}, "PBE0-D3(BJ) against ωB97M-V": {"on_each_member's_sign": {"agree": 4, "disagree": 0}, "on_each_pair's_order": {"agree": 6, "disagree": 0}, "mean_difference": -0.0375, "mean_absolute_difference_as_percent_of_the_mean_size": 0.4, "mean_absolute_difference_in_changes_between_members_as_percent_of_their_mean_size": 4.1}, "r²SCAN-D4 against ωB97M-V": {"on_each_member's_sign": {"agree": 4, "disagree": 0}, "on_each_pair's_order": {"agree": 6, "disagree": 0}, "mean_difference": -0.0125, "mean_absolute_difference_as_percent_of_the_mean_size": 0.4, "mean_absolute_difference_in_changes_between_members_as_percent_of_their_mean_size": 7.7}, "B2GP-PLYP-D3(BJ) against ωB97M-V": {"on_each_member's_sign": {"agree": 4, "disagree": 0}, "on_each_pair's_order": {"agree": 6, "disagree": 0}, "mean_difference": -0.06, "mean_absolute_difference_as_percent_of_the_mean_size": 0.7, "mean_absolute_difference_in_changes_between_members_as_percent_of_their_mean_size": 7.0}, "CCSD(T) against ωB97M-V": {"on_each_member's_sign": {"agree": 4, "disagree": 0}, "on_each_pair's_order": {"agree": 6, "disagree": 0}, "mean_difference": -0.06, "mean_absolute_difference_as_percent_of_the_mean_size": 0.6, "mean_absolute_difference_in_changes_between_members_as_percent_of_their_mean_size": 8.2}}}, {"quantity": "the threshold at 0 K of dissociative attachment, with the electron on what remains, in eV", "methods_and_checks": ["A threshold is the least energy that an electron has to bring for the parts at rest, with no barrier or resonance calculated, and a negative one means that the step gives out energy. Single points in PySCF, in a triple-zeta basis with diffuse functions (quadruple zeta for CCSD(T)), on ωB97X-D3(BJ) structures, with a shared spin–orbit shift and, unless the value is vertical, zero-point energy. A member may never have been made. Each ion has the lowest form that any start reached. Other isomers weren't searched for, and may lie lower. Thresholds of attachment aren't checked against measurements."], "members": [{"member": "e⁻ + TaCl2 → TaCl⁻ + Cl", "note": "The methods disagree on the spin of TaCl2: the doublet is lower in ωB97M-V, by up to 0.03 eV. The relaxed TaCl2 is taken as the quartet in every method. The spin–orbit shift, which is only rough for a transition metal's ions, is 0.40 eV for this value.", "ωB97M-V": 3.79, "PBE0-D3(BJ)": 4.05, "r²SCAN-D4": 4.19, "B2GP-PLYP-D3(BJ)": 3.99, "CCSD(T)": 3.86}, {"member": "e⁻ + TaCl2Br → TaClBr⁻ + Cl", "note": "The methods disagree on the spin of TaCl2Br: the singlet is lower in ωB97M-V, by up to 0.04 eV. The relaxed TaCl2Br is taken as the triplet in every method. The methods disagree on the spin of TaClBr⁻: the singlet is lower in r²SCAN-D4, by up to 0.09 eV. The relaxed TaClBr⁻ is taken as the triplet in every method.", "ωB97M-V": 3.07, "PBE0-D3(BJ)": 3.35, "r²SCAN-D4": 3.58, "B2GP-PLYP-D3(BJ)": 3.17, "CCSD(T)": 3.03}, {"member": "e⁻ + TaCl2Br2 → TaClBr2⁻ + Cl", "ωB97M-V": 2.84, "PBE0-D3(BJ)": 2.86, "r²SCAN-D4": 3.01, "B2GP-PLYP-D3(BJ)": 3.04, "CCSD(T)": 2.8}, {"member": "e⁻ + TaCl2Br3 → TaClBr3⁻ + Cl", "ωB97M-V": 1.27, "PBE0-D3(BJ)": 1.57, "r²SCAN-D4": 1.78, "B2GP-PLYP-D3(BJ)": 1.75, "CCSD(T)": 1.46}], "agreement": {"margin": 0.05, "all methods": {"on_each_member's_sign": {"agree": 4, "disagree": 0}, "on_each_pair's_order": {"agree": 6, "disagree": 0}}, "PBE0-D3(BJ) against ωB97M-V": {"on_each_member's_sign": {"agree": 4, "disagree": 0}, "on_each_pair's_order": {"agree": 6, "disagree": 0}, "mean_difference": 0.215, "mean_absolute_difference_as_percent_of_the_mean_size": 7.8, "mean_absolute_difference_in_changes_between_members_as_percent_of_their_mean_size": 11.0}, "r²SCAN-D4 against ωB97M-V": {"on_each_member's_sign": {"agree": 4, "disagree": 0}, "on_each_pair's_order": {"agree": 6, "disagree": 0}, "mean_difference": 0.398, "mean_absolute_difference_as_percent_of_the_mean_size": 14.5, "mean_absolute_difference_in_changes_between_members_as_percent_of_their_mean_size": 14.5}, "B2GP-PLYP-D3(BJ) against ωB97M-V": {"on_each_member's_sign": {"agree": 4, "disagree": 0}, "on_each_pair's_order": {"agree": 6, "disagree": 0}, "mean_difference": 0.245, "mean_absolute_difference_as_percent_of_the_mean_size": 8.9, "mean_absolute_difference_in_changes_between_members_as_percent_of_their_mean_size": 14.6}, "CCSD(T) against ωB97M-V": {"on_each_member's_sign": {"agree": 4, "disagree": 0}, "on_each_pair's_order": {"agree": 6, "disagree": 0}, "mean_difference": 0.045, "mean_absolute_difference_as_percent_of_the_mean_size": 3.1, "mean_absolute_difference_in_changes_between_members_as_percent_of_their_mean_size": 10.3}}}]}